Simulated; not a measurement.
{"title": "Si₃H₈(g) → SiH(SiH₃)₂* + H*, at neighbouring atoms of two dimers in one row (bare Si and bare Ge) on Si(001)-2×1", "sort": "dissociative adsorption", "process": "epitaxy on Si from the vapour, or its doping, pretreatment or contamination", "equation": "Si₃H₈(g) → SiH(SiH₃)₂* + H*", "surface": "Si(001)-2×1: rows of dimers, eight to a cell. It is clean. The site is neighbouring atoms of two dimers in one row (Si and Ge), which are bare. In the equation, * marks a group on the surface.", "molecules": ["trisilane"], "series": [{"series": "dissociative adsorption, as the reaction changes (crystal: Si; face: (001)-2×1; cover of the other sites: none; at neighbouring atoms of two dimers in one row (bare Si and bare Ge))", "what_changes": "the reaction", "here": "Si₃H₈(g) → SiH(SiH₃)₂* + H*"}, {"series": "dissociative adsorption, as the site's atoms change (reaction: Si₃H₈(g) → SiH(SiH₃)₂* + H*; crystal: Si; face: (001)-2×1; cover of the other sites: none; site: neighbouring atoms of two dimers in one row)", "what_changes": "the site's atoms", "here": "at neighbouring atoms of two dimers in one row (bare Si and bare Ge)"}, {"series": "dissociative adsorption, as the site changes (reaction: Si₃H₈(g) → SiH(SiH₃)₂* + H*; crystal: Si; face: (001)-2×1; cover of the other sites: none; site's atoms: Si and Ge)", "what_changes": "the site", "here": "at neighbouring atoms of two dimers in one row (bare Si and bare Ge)"}], "method": {"slab": "The slab has 7 atomic layers, and was built at the bulk's r²SCAN+rVV10 lattice constants. Its lowest two layers are held, as is the underside's ending of H. The top's reconstruction and cover were chosen, and weren't tested against others. For this record DFT relaxed all but the 64 held atoms of the slab's 144 (GeSi₁₁₁H₃₂), in a periodic cell of 15.37 by 15.37 Å at 90° (2.36 nm²) that is 27.5 Å high.", "dft": "Plane-wave PAW DFT in our DFT code, with a cutoff of 510 eV (around which the plane waves fade out), the single k-point (0.25, 0.25), Gaussian smearing of 0.02 eV and a dipole correction. Each gas is one molecule in a box, at the same cutoff. Structures were converged on r²SCAN+rVV10's own forces, to 0.03 eV/Å unless a doubt says otherwise, by our optimiser, in which a learned potential only chooses the next point. Each energy is then a single point with a search for lower electronic states, magnetic ones included. The values in HSE06-D3(BJ), rev-vdW-DF2 and RPBE are such single points on r²SCAN+rVV10's structures, and not those methods' own minima or saddles. RPBE has no dispersion term, so can put a state that dispersion binds, as it does a large adsorbed molecule, far too high.", "search": "Paths were searched with the potential PET-MAD (PET-MAD-S 1.6, learned from r²SCAN without spin), with D3(BJ) added. From 2 choices of reacting atoms it relaxed 112 poses with the bonds half made, tried to climb from 16 of them to saddles, and drove the bonds from 10 other starts, and found 8 paths, repeats included. The choices were of these sorts: SiH(SiH₃)₂ goes to the Si atom and H to the Ge atom; SiH(SiH₃)₂ goes to the Ge atom and H to the Si atom. 3 of the lowest paths were then tried in DFT. The record gives one that runs downhill from the gas if there is one, and otherwise the lowest, preferring those without side reactions. Each saddle has a negative curvature in DFT, and was followed down on both sides. A lower path, or another reaction altogether, may exist. Any barrier between the gas and the path's start wasn't searched for in DFT.", "zero_point_terms": "They are harmonic, from the vibrations of 18 atoms at and around the reacting bonds, with all the others held. Each is for r²SCAN+rVV10's own states, and needn't suit a method whose value is between others.", "warnings": "The optimiser's points go through the program's interface for dynamics, which can warn of a trajectory's energy whenever the search jumps to an unrelated structure. A real change of electronic state at a given structure shows against its single point, and is then listed as a doubt."}, "known_errors": ["This sort of step missed our check against measurements. Against 3 measured activation energies of hydrides' and HCl's sticking on Si(001) and Ge(001), with zero-point terms added and the lowest of our mechanisms for each, r²SCAN+rVV10 was off by 0.33 eV on average (98% of their mean size), and too low in each. On the same structures the error was 0.26 eV (77%) in HSE06-D3(BJ), 0.21 eV (62%) in rev-vdW-DF2, 0.19 eV (57%) in RPBE. An apparent activation energy of sticking is only a rough measure of the saddle's energy from the gas.", "In 94 random steps of this kind, a second search with two to four times the tries found a path more than 0.1 eV lower, or one with no barrier, in 6, where barriers averaged 1.0 eV. Six slower ones hadn't ended, and neither search can find a mechanism that wasn't among its routes.", "On our structures, mostly of non-metals, VASP's single points repeated 133 of r²SCAN+rVV10's barriers to 0.008 eV on average (1% of their mean size), and 159 reaction energies to 0.012 eV (1%). A finer k-mesh moved such values by under 0.01 eV on average (under 1%), and by 0.17 eV at most.", "Energies are electronic ones, extrapolated to no smearing, with no zero-point, thermal or entropy terms and no spin–orbit coupling. They hold for this slab and coverage, and the slab's size wasn't varied for this case."], "doubts": ["Some of these results are doubtful; see the notes after them."], "reacting_bonds": {"site_and_mechanism": "SiH(SiH₃)₂ goes to the Ge atom and H to the Si atom", "bonds_to_form": ["Si145–Ge15", "H154–Si11"], "bonds_to_break": ["Si145–H154"]}, "outcome": "One saddle was found on the path.", "values": [{"quantity": "barrier", "definition": "The energy of the saddle less that of the path's start.", "eV": {"r²SCAN+rVV10": 0.48, "HSE06-D3(BJ)": 0.57, "rev-vdW-DF2": 0.49, "RPBE": 0.36}, "agreement": "The slab's 3 methods with dispersion span 0.09 eV, or 19% of r²SCAN+rVV10's value.", "zero_point_term_to_add_eV": {"r²SCAN+rVV10": -0.05}}, {"quantity": "saddle's energy from the gas", "definition": "The energy of the saddle less that of the reactants apart. It's negative where the saddle lies below the gas's level.", "eV": {"r²SCAN+rVV10": -0.28, "HSE06-D3(BJ)": -0.45, "rev-vdW-DF2": -0.27, "RPBE": 0.57}, "agreement": "The slab's 3 methods with dispersion agree on the sign, and span 0.18 eV, or 64% of r²SCAN+rVV10's value. RPBE, without dispersion, has the opposite sign to r²SCAN+rVV10.", "zero_point_term_to_add_eV": {"r²SCAN+rVV10": -0.04}}, {"quantity": "reverse barrier", "definition": "The energy of the saddle less that of the path's end.", "eV": {"r²SCAN+rVV10": 1.87, "HSE06-D3(BJ)": 1.88, "rev-vdW-DF2": 1.45, "RPBE": 1.43}, "agreement": "The slab's 3 methods with dispersion span 0.43 eV, or 23% of r²SCAN+rVV10's value.", "zero_point_term_to_add_eV": {"r²SCAN+rVV10": -0.08}}, {"quantity": "largest rise", "definition": "Each method's own largest rise from one state to a later one, between the reactants and the products, among the states that it calculated. In r²SCAN+rVV10 it's from the path's start to the saddle.", "eV": {"r²SCAN+rVV10": 0.48, "HSE06-D3(BJ)": 0.57, "rev-vdW-DF2": 0.49, "RPBE": 0.57}, "agreement": "The slab's 3 methods with dispersion span 0.09 eV, or 19% of r²SCAN+rVV10's value.", "zero_point_term_to_add_eV": {"r²SCAN+rVV10": -0.05}}, {"quantity": "adsorption energy", "definition": "The energy of the path's start less that of the reactants apart. It's negative where the gas binds, before it reacts. Only places near the reacting sites were searched.", "eV": {"r²SCAN+rVV10": -0.76, "HSE06-D3(BJ)": -1.03, "rev-vdW-DF2": -0.76, "RPBE": 0.21}, "agreement": "The slab's 3 methods with dispersion agree on the sign, and span 0.27 eV, or 36% of r²SCAN+rVV10's value. RPBE, without dispersion, has the opposite sign to r²SCAN+rVV10.", "zero_point_term_to_add_eV": {"r²SCAN+rVV10": 0.0}}, {"quantity": "reaction energy", "definition": "The energy of the path's end less that of the reactants apart. It's negative where the step releases energy. The product is the minimum in which this path ends, relaxed again from a start with unpaired spins, and may not be the lowest.", "eV": {"r²SCAN+rVV10": -2.15, "HSE06-D3(BJ)": -2.34, "rev-vdW-DF2": -1.71, "RPBE": -0.87}, "agreement": "The slab's 3 methods with dispersion agree on the sign, and span 0.63 eV, or 29% of r²SCAN+rVV10's value. RPBE, without dispersion, has the same sign as r²SCAN+rVV10.", "zero_point_term_to_add_eV": {"r²SCAN+rVV10": 0.04}}, {"quantity": "reaction energy to the lowest product found", "definition": "The same equation's energy, to the lowest product of a separate search over sites and conformers, which a learned potential proposed and DFT relaxed. No path to that product was calculated. This case's series take this value. Its route or site, before it relaxed: SiH(SiH₃)₂ goes to the Ge atom and H to the Si atom. In it Si11 is bonded to H154, Si27, Si23 and Si12; Ge15 is bonded to Si145, Si31, Si27 and Si16; Si145 is bonded to H155, Si146, Si150 and Ge15; H154 is bonded to Si11.", "eV": {"r²SCAN+rVV10": -2.37, "HSE06-D3(BJ)": -2.55, "rev-vdW-DF2": -1.91, "RPBE": -0.94}, "agreement": "The slab's 3 methods with dispersion agree on the sign, and span 0.64 eV, or 27% of r²SCAN+rVV10's value. RPBE, without dispersion, has the same sign as r²SCAN+rVV10."}], "rate_constants": {"about": "log₁₀ of rates in s⁻¹ over one saddle at one site, by harmonic transition-state theory. Each takes its method's energies, and r²SCAN+rVV10's quantum vibrations of the atoms that the zero-point terms cover, with those under 50 cm⁻¹ raised to that. The spread is that of the methods with dispersion. It isn't the whole error, since tunnelling, other paths, anharmonic motion and the other atoms' entropy are left out. None is given where a barrier is too low for the theory, or from a molecule that the method binds by under 3kT. They haven't been checked against measurements, and aren't rates of growth or etching.", "tables": [{"of": "From the gas over the saddle. It's for a free site and an ideal gas at 1 Torr, and holds while adsorbed molecules mostly desorb again. None is given where they would mostly fill the site.", "rates": [{"celsius": 400, "log10_per_second": {"r²SCAN+rVV10": 2.4, "HSE06-D3(BJ)": 3.7, "rev-vdW-DF2": 2.3, "RPBE": -3.9}, "spread_in_decades": 1.4}, {"celsius": 600, "log10_per_second": {"r²SCAN+rVV10": 2.1, "HSE06-D3(BJ)": 3.0, "rev-vdW-DF2": 2.0, "RPBE": -2.8}, "spread_in_decades": 1.0}, {"celsius": 800, "log10_per_second": {"r²SCAN+rVV10": 1.9, "HSE06-D3(BJ)": 2.7, "rev-vdW-DF2": 1.8, "RPBE": -2.1}, "spread_in_decades": 0.9}, {"celsius": 1000, "log10_per_second": {"r²SCAN+rVV10": 1.8, "HSE06-D3(BJ)": 2.5, "rev-vdW-DF2": 1.7, "RPBE": -1.6}, "spread_in_decades": 0.8}]}, {"of": "From the path's start over the saddle. The molecule can desorb instead, so this doesn't rank gases by how readily they react.", "rates": [{"celsius": 400, "log10_per_second": {"r²SCAN+rVV10": 9.1, "HSE06-D3(BJ)": 8.4, "rev-vdW-DF2": 9.0, "RPBE": null}, "spread_in_decades": 0.7}, {"celsius": 600, "log10_per_second": {"r²SCAN+rVV10": 9.9, "HSE06-D3(BJ)": 9.3, "rev-vdW-DF2": 9.8, "RPBE": null}, "spread_in_decades": 0.6}, {"celsius": 800, "log10_per_second": {"r²SCAN+rVV10": 10.4, "HSE06-D3(BJ)": 9.9, "rev-vdW-DF2": 10.3, "RPBE": null}, "spread_in_decades": 0.5}, {"celsius": 1000, "log10_per_second": {"r²SCAN+rVV10": 10.7, "HSE06-D3(BJ)": 10.3, "rev-vdW-DF2": 10.6, "RPBE": null}, "spread_in_decades": 0.4}]}, {"of": "Backwards from the path's end over the saddle.", "rates": [{"celsius": 400, "log10_per_second": {"r²SCAN+rVV10": -0.6, "HSE06-D3(BJ)": -0.7, "rev-vdW-DF2": 2.5, "RPBE": 2.6}, "spread_in_decades": 3.2}, {"celsius": 600, "log10_per_second": {"r²SCAN+rVV10": 2.5, "HSE06-D3(BJ)": 2.4, "rev-vdW-DF2": 4.9, "RPBE": 5.0}, "spread_in_decades": 2.5}, {"celsius": 800, "log10_per_second": {"r²SCAN+rVV10": 4.5, "HSE06-D3(BJ)": 4.4, "rev-vdW-DF2": 6.4, "RPBE": 6.5}, "spread_in_decades": 2.0}, {"celsius": 1000, "log10_per_second": {"r²SCAN+rVV10": 5.8, "HSE06-D3(BJ)": 5.8, "rev-vdW-DF2": 7.5, "RPBE": 7.5}, "spread_in_decades": 1.7}]}]}, "notes": ["HSE06-D3(BJ)'s values are less sure, since the program warned of the surface before the step, the path's start, the saddle and the path's end (dispersion reference change)."], "states": {"about": "All of these are r²SCAN+rVV10's, unless a key names another method. An atom's number is its place in the cell, and a bonded neighbour is any atom within about 1.3 times the sum of the covalent radii, which at a saddle can be a mere contact. Energies count from the surface before the step, with any arriving gas far away. An imaginary wavenumber is from DFT's curvature along a direction that the optimiser's model gave, so its size is a lower limit. Stiff vibrations are the harmonic ones above 1300 cm⁻¹, of the atoms around the reacting bonds alone. Bader's charges are left out where their basins were doubtful, and on a slab with covalent bonds between like atoms, where their signs can mislead. Löwdin's are on another scale, and are too positive by the electrons that their orbitals miss, as their mean shows. Atoms' moments are Hirshfeld's. A slab's gap and edges are those of the whole thin slab at its k-points, surface states and underside included, so they aren't the material's own. Those points omit Γ, so they can overstate even the slab's gap, and serve only to compare states. Where a molecule has no bound empty level, its LUMO is a state of its box. The dipole is the whole cell's, and is positive where its positive end is on top.", "in_order": [{"state": "the surface before the step", "is": "a minimum", "bonded_neighbours_Å": {"Si11": "Si27 2.32, Si23 2.33, Si12 2.34", "Ge15": "Si16 2.45, Si27 2.47, Si31 2.47"}, "loewdin_charges_e": {"Si11": 0.24, "Ge15": -0.16, "mean of all atoms": 0.04}, "gap_eV": {"r²SCAN+rVV10": 0.59, "HSE06-D3(BJ)": 0.97}, "band_edges_from_the_vacuum_eV": {"r²SCAN+rVV10": {"highest_filled": -5.33, "lowest_empty": -4.74}, "HSE06-D3(BJ)": {"highest_filled": -5.49, "lowest_empty": -4.53}}, "dipole_e_Å": -0.3}, {"state": "the arriving gas", "is": "a molecule of Si₃H₈", "lengths_Å": {"Si145–H154": 1.49}, "stiff_vibrations_per_cm": [2191, 2198, 2209, 2213, 2217, 2218, 2220, 2222], "bonded_neighbours_Å": {"Si145": "H155 1.49, H154 1.49, Si146 2.34, Si150 2.34", "H154": "Si145 1.49"}, "loewdin_charges_e": {"Si145": 0.24, "H154": -0.06, "mean of all atoms": 0.05}, "homo_lumo_gap_eV": {"r²SCAN+rVV10": 6.35, "HSE06-D3(BJ)": 6.88}}, {"state": "the path's start", "is": "a minimum", "energy_eV": -0.76, "lengths_Å": {"Si145–Ge15": 4.65, "H154–Si11": 1.79, "Si145–H154": 1.56}, "stiff_vibrations_per_cm": [1868, 2201, 2202, 2204, 2213, 2218, 2226, 2228], "bonded_neighbours_Å": {"Si11": "H154 1.79, Si27 2.34, Si23 2.34, Si12 2.40", "Ge15": "Si16 2.44, Si27 2.46, Si31 2.46", "Si145": "H155 1.49, H154 1.56, Si150 2.35, Si146 2.35", "H154": "Si145 1.56, Si11 1.79"}, "loewdin_charges_e": {"Si11": 0.25, "Ge15": -0.2, "Si145": 0.33, "H154": -0.11, "mean of all atoms": 0.04}, "gap_eV": {"r²SCAN+rVV10": 0.61, "HSE06-D3(BJ)": 0.98}, "dipole_e_Å": 0.06}, {"state": "the saddle", "is": "a saddle", "energy_eV": -0.28, "lengths_Å": {"Si145–Ge15": 2.95, "H154–Si11": 1.71, "Si145–H154": 1.74}, "angles_deg": {"H154–Si145–Ge15": 73, "Si145–H154–Si11": 169}, "imaginary_wavenumber_per_cm": 100, "stiff_vibrations_per_cm": [2129, 2184, 2189, 2193, 2201, 2205, 2210], "bonded_neighbours_Å": {"Si11": "H154 1.71, Si27 2.33, Si23 2.37, Si12 2.42", "Ge15": "Si27 2.40, Si16 2.44, Si31 2.46, Si145 2.95", "Si145": "H155 1.49, H154 1.74, Si146 2.34, Si150 2.35, Ge15 2.95", "H154": "Si11 1.71, Si145 1.74"}, "loewdin_charges_e": {"Si11": 0.18, "Ge15": -0.16, "Si145": 0.27, "H154": -0.1, "mean of all atoms": 0.04}, "gap_eV": {"r²SCAN+rVV10": 0.59, "HSE06-D3(BJ)": 0.96}, "dipole_e_Å": -0.09}, {"state": "the path's end", "is": "a minimum", "energy_eV": -2.15, "lengths_Å": {"Si145–Ge15": 2.39, "H154–Si11": 1.49, "Si145–H154": 4.27}, "stiff_vibrations_per_cm": [2142, 2170, 2181, 2181, 2199, 2210, 2217, 2223], "bonded_neighbours_Å": {"Si11": "H154 1.49, Si27 2.35, Si23 2.35, Si12 2.40", "Ge15": "Si145 2.39, Si27 2.41, Si31 2.41, Si16 2.44", "Si145": "H155 1.49, Si146 2.34, Si150 2.34, Ge15 2.39", "H154": "Si11 1.49"}, "loewdin_charges_e": {"Si11": 0.16, "Ge15": -0.07, "Si145": 0.14, "H154": -0.05, "mean of all atoms": 0.04}, "moments_muB": {"cell": 0.0, "Si16": -0.56, "Si12": 0.56}, "gap_eV": {"r²SCAN+rVV10": 0.58, "HSE06-D3(BJ)": 0.94}, "dipole_e_Å": -0.1}]}, "structures": {"about": "Positions in Å of the reacting groups and the atoms that hold them, with the vacuum along +z. The slab is periodic in its plane, so two bonded atoms may be printed a cell apart. The minima and saddles are r²SCAN+rVV10's.", "the path's start": "Si11 8.59 7.69 14.68; Si12 10.90 7.69 15.32; Ge15 8.28 11.51 15.39; Si16 10.57 11.52 14.55; Si23 7.80 5.67 13.78; Si27 7.80 9.70 13.79; Si31 7.78 13.35 13.82; Si145 6.87 7.65 17.55; Si146 5.63 9.64 17.62; H147 5.35 10.15 16.25; H148 4.35 9.35 18.31; H149 6.39 10.66 18.38; Si150 5.65 5.64 17.58; H151 6.42 4.61 18.31; H152 4.37 5.92 18.29; H153 5.35 5.17 16.20; H154 7.71 7.67 16.23; H155 7.94 7.64 18.58", "the saddle": "Si11 8.56 7.78 14.79; Si12 10.93 7.72 15.31; Ge15 8.30 11.35 15.18; Si16 10.65 11.49 14.54; Si23 7.79 5.73 13.88; Si27 7.81 9.63 13.59; Si31 7.75 13.35 13.85; Si145 7.53 9.67 17.47; Si146 5.74 11.17 17.53; H147 4.96 11.04 16.26; H148 4.80 10.90 18.66; H149 6.27 12.55 17.62; Si150 6.86 7.60 18.37; H151 8.05 6.71 18.43; H152 6.22 7.70 19.71; H153 5.88 7.02 17.41; H154 7.96 8.59 16.17; H155 8.72 10.15 18.21", "the path's end": "Si11 8.37 7.65 14.98; Si12 10.77 7.69 14.94; Ge15 8.42 11.53 15.07; Si16 10.86 11.55 14.93; Si23 7.81 5.70 13.79; Si27 7.78 9.59 13.79; Si31 7.79 13.43 13.74; Si145 7.65 11.79 17.32; Si146 5.78 13.19 17.25; H147 4.65 12.43 16.64; H148 5.37 13.66 18.60; H149 6.07 14.37 16.39; Si150 7.05 9.81 18.41; H151 8.21 8.91 18.60; H152 6.48 10.16 19.74; H153 6.01 9.12 17.61; H154 7.87 7.63 16.38; H155 8.74 12.49 18.06"}, "notes_on_the_results": {"doubts": ["A further relaxation, which began with an unpaired electron on each lone dangling bond, lowered the path's end by 0.16 eV in r²SCAN+rVV10, and the values use that form. The way to it wasn't calculated, and any other state with two such bonds may be too high by about as much.", "The program warned of the lowest product in HSE06-D3(BJ) (dispersion reference change)."]}, "run_times": ["relaxations with the learned potential PET-MAD and D3(BJ) (144 atoms): 31 s on 8 vCPUs (Intel Xeon).", "r²SCAN+rVV10 relaxation in our DFT code, with the learned potential PET-MAD choosing the steps, 19 runs (144 to 158 atoms): 48 to 666 s each on 16 vCPUs (AMD EPYC, Intel Xeon).", "r²SCAN+rVV10 single point in our DFT code, with a search for lower electronic states, 20 runs (144 to 155 atoms): 135 to 965 s each on 16 vCPUs (AMD EPYC, AMD EPYC 9755, Intel Xeon).", "search for the step's paths with the learned potential PET-MAD and D3(BJ) (155 atoms): 2,590 s on 16 vCPUs (Intel Xeon).", "r²SCAN+rVV10 relaxation of a molecule in our DFT code, with the learned potential PET-MAD choosing the steps (11 atoms): 22 s on 8 vCPUs (AMD EPYC).", "r²SCAN+rVV10 single point of a molecule in our DFT code, with a search for lower electronic states (11 atoms): 31 s on 8 vCPUs (AMD EPYC).", "r²SCAN+rVV10 search for saddles and their ends in our DFT code, with the learned potential PET-MAD choosing the steps (155 atoms): 1,572 s on 16 vCPUs (AMD EPYC).", "search for the lowest product with the learned potential PET-MAD and D3(BJ) (155 atoms): 359 s on 16 vCPUs (Intel Xeon).", "rev-vdW-DF2 single point in our DFT code, with a search for lower electronic states, 2 runs (144 to 155 atoms): 75 to 126 s each on 16 vCPUs (AMD EPYC).", "RPBE single point in our DFT code, with a search for lower electronic states, 2 runs (144 to 155 atoms): 50 to 208 s each on 16 vCPUs (AMD EPYC, Intel Xeon).", "HSE06-D3(BJ) single point in our DFT code, with a search for lower electronic states (155 atoms): 27 s on one H100.", "rev-vdW-DF2 single point of a molecule in our DFT code, with a search for lower electronic states (11 atoms): 13 s on 8 vCPUs (AMD EPYC).", "RPBE single point of a molecule in our DFT code, with a search for lower electronic states (11 atoms): 8 s on 8 vCPUs (AMD EPYC).", "HSE06-D3(BJ) single point of a molecule in our DFT code, with a search for lower electronic states (11 atoms): 28 s on 8 vCPUs (AMD EPYC).", "HSE06-D3(BJ) single point in our DFT code, with a search for lower electronic states (144 atoms): 21 s on one H200.", "rev-vdW-DF2 single points on 3 structures in our DFT code, with a search for lower electronic states (155 atoms): 620 s on 16 vCPUs (Intel Xeon).", "RPBE single points on 3 structures in our DFT code, with a search for lower electronic states (155 atoms): 579 s on 16 vCPUs (Intel Xeon).", "HSE06-D3(BJ) single points on 3 structures in our DFT code, with a search for lower electronic states (155 atoms): 3,941 s on 16 vCPUs (Intel Xeon).", "r²SCAN+rVV10 force constants by finite differences in our DFT code, 4 runs (144 to 155 atoms): 429 to 5,915 s each on 16 vCPUs (AMD EPYC).", "r²SCAN+rVV10 force constants by finite differences in our DFT code (11 atoms): 328 s on 8 vCPUs (AMD EPYC)."]}